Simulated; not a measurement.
{"material": "amorphous SiO₂/largely crystalline HfO₂ with an oxide layer of Nd, at 3.6×10¹⁴ cations/cm²", "family": "thinner and thicker dipole layers between amorphous silica and largely crystalline hafnia", "design": {"dopant": "Nd", "codopant": null, "share": 50, "cations": 4}, "added_cations_1e14_per_cm2": {"Nd": 3.63}, "method": "Learned potentials made this structure. NEP89 quenched the two films, and PET-MAD relaxed them, and then, with every mass set to 25 u, melted the middle of the stack at 5000 K, held it at 3200 K for 4.5 ps, cooled it to 1400 K in 9 ps and then to 100 K, and relaxed it. r²SCAN in our DFT code at 500 eV (PAW, Γ point, dipole correction) then relaxed it for up to 12 steps, towards 0.12 eV/Å. Atoms tagged 0 stayed where the potentials put them, and those tagged 2 moved as one body. The undoped stacks' and crystalline oxides' values were calculated beforehand in our DFT code, with the same PAW files. A threshold shift is the vacuum step of a blank, which is the same stack with a layer of HfO₂, less this stack's. The learned potential is poor for open 4f shells, so it melted La in place of Nd, and only the DFT relaxation tells the two apart. There Nd is trivalent, with its 4f electrons held in the core, so their levels are left out of the gap. The blank's layer has as many cations as this one. What HSE06 adds to the blank is taken from a blank with eight. No cell was tested for whether bonds still join the silica to the hafnia.", "check_against_measurements": "At this dose the method failed its check. With La, Al and Y, mean shifts from the blank were 0.165 V off, where predicting no shift gives 0.166, though the three came out in the measured order. From the stack with no layer, which wasn't the check's zero, they were 0.05 V off. The measured values were interpolated or scaled from other doses, and the other elements and quantities are unchecked at this one. No measured shift was compared for Nd.", "limits": "There is no silicon channel, gate metal or fixed charge, and the layer was put at the interface by hand. The potentials have no explicit long-range electrostatics. PET-MAD's energies favour large dipoles more than r²SCAN's do, so it probably exaggerates differences between layers. The slab's free faces can set its gap. The melt's height is fixed by an assumed volume for each oxide, which the added thickness mostly repeats.", "note": "This is one small glass. Its step scatters from glass to glass by 0.6 to 1.2 V, depending on the layer, so only the mean of many is a prediction. A state's shares are as our DFT code divides it among the atoms, and another division would give other shares.", "caution": "Some of these results are doubtful; see the notes after them.", "zero_of_the_shifts": "The blank only adds HfO₂ to HfO₂, which should shift nothing, yet its vacuum step lies 0.21 ± 0.05 V from that of the stack with no layer, for an unknown cause. So the zero of these shifts is unsure by about that much, and those from the blank were mostly more negative than the measured ones.", "threshold_shift_of_all_cells_V": {"mean": -0.3, "standard_error": 0.073, "cells": 127, "mean_from_the_stack_with_no_layer": -0.086}, "r2SCAN": {"vacuum_step_hafnia_less_silica_eV": 0.069, "slab_gap_eV": 3.986, "highest_filled_state_shares": {"O": 0.95, "Si": 0.0, "Hf": 0.05, "Nd": 0.0}, "lowest_empty_state_shares": {"O": 0.51, "Si": 0.05, "Hf": 0.31, "Nd": 0.13}, "threshold_shift_V": -1.027, "largest_force_left_eV_per_angstrom": 0.411, "dopants": {"Nd": {"effective_coordination_number": 5.9, "oxygen_bond_angstrom": 2.433, "share_of_its_oxygens_on_Si": 0.62, "share_of_its_oxygens_on_Hf": 0.52}}, "Si_O_Si_bridges": 40, "oxygens_on_one_Si": 14, "O_O_bonds": 0}, "structure_from_the_learned_potentials": {"cell_angstrom": [10.5, 10.5, 28.0], "elements": "O O O Si O O Si Si O O O O O O Si O O Si Si O O O Si O O Si Si Si Si O O O Si Si O O O O O O O O O Si O Si O O O O O O Si Si Si O Si O Si O Si O O Si O Si Si O O O O O O O Hf O O O Hf O O O Hf O O O O Hf Hf Hf O Hf Hf Hf O Hf Hf O Hf O Hf Hf O O O Hf Hf O O O O O Hf O O O Hf O O O Hf Hf O Hf O Hf Hf O O O O O O O O O Hf O O O O O O O O O Nd Nd O O Nd O Nd O", "tags": "0010101110110011100001100000111101010111100011001100110001111111000011002121222112111212221121211121112122122111121222122221211111122211222212121111111111", "positions_angstrom": [[1.993, 1.491, 8.914], [4.124, 2.274, 7.517], [0.122, 9.578, 12.261], [9.264, 4.665, 5.993], [8.891, 9.094, 10.15], [5.684, 2.677, 5.486], [4.439, 10.294, 9.54], [3.824, 3.651, 11.426], [7.825, 0.845, 10.253], [8.797, 4.752, 7.547], [9.48, 7.128, 11.497], [0.636, 5.762, 9.768], [2.145, 7.383, 7.977], [10.11, 0.345, 8.669], [6.165, 5.351, 10.524], [1.225, 4.534, 14.195], [3.314, 3.481, 9.884], [0.971, 0.713, 7.906], [4.201, 2.12, 5.911], [4.209, 0.537, 5.549], [8.827, 8.846, 6.002], [3.828, 2.363, 12.361], [8.668, 10.397, 9.238], [0.707, 1.694, 6.624], [6.186, 9.282, 5.982], [2.077, 8.446, 6.744], [9.853, 7.606, 6.312], [4.667, 9.713, 6.37], [6.379, 0.543, 10.916], [3.116, 10.039, 10.319], [7.492, 5.578, 11.414], [6.627, 4.79, 9.073], [0.854, 7.152, 8.942], [9.239, 3.069, 11.369], [7.365, 2.613, 7.616], [5.387, 4.171, 11.342], [4.688, 10.034, 7.958], [5.726, 9.438, 10.478], [1.189, 6.479, 12.324], [0.85, 8.267, 10.1], [6.308, 0.756, 12.464], [10.065, 7.369, 7.938], [2.804, 2.816, 5.338], [7.881, 3.848, 8.534], [5.236, 1.188, 9.941], [8.817, 1.277, 15.842], [1.689, 9.894, 7.349], [1.978, 3.761, 7.615], [9.975, 4.536, 11.843], [5.363, 6.776, 10.58], [3.549, 8.567, 6.069], [7.71, 10.076, 8.006], [5.481, 8.114, 11.57], [0.144, 5.863, 11.301], [2.926, 2.761, 8.484], [8.186, 3.61, 5.32], [1.425, 3.113, 6.23], [7.006, 8.038, 12.206], [10.14, 8.703, 11.083], [4.364, 8.374, 12.63], [8.006, 6.8, 12.311], [8.115, 3.011, 12.571], [9.941, 1.501, 14.675], [2.126, 5.59, 13.304], [9.304, 6.249, 5.576], [7.235, 2.443, 5.994], [7.643, 9.903, 6.395], [7.726, 0.898, 5.703], [8.694, 3.371, 9.846], [3.074, 4.85, 12.222], [0.268, 4.088, 5.659], [0.856, 7.983, 5.761], [8.474, 4.728, 22.628], [4.491, 8.25, 19.083], [1.93, 2.976, 22.252], [4.004, 4.776, 15.983], [8.472, 1.229, 22.624], [0.458, 9.977, 20.867], [9.845, 8.226, 21.153], [4.601, 9.955, 16.904], [7.193, 1.224, 15.638], [0.456, 2.978, 20.865], [2.106, 4.96, 16.117], [2.669, 6.505, 14.486], [5.99, 7.927, 15.449], [3.181, 9.984, 20.669], [1.868, 8.381, 18.966], [1.931, 9.977, 22.254], [1.931, 6.475, 22.248], [7.181, 6.476, 22.256], [4.479, 2.465, 16.835], [3.034, 2.86, 18.372], [4.597, 8.228, 21.15], [2.954, 9.929, 18.409], [3.225, 8.229, 22.62], [5.738, 8.166, 17.463], [2.804, 6.764, 18.572], [9.593, 4.773, 18.929], [7.178, 2.976, 22.253], [6.859, 9.9, 18.144], [8.81, 9.792, 18.426], [8.695, 3.016, 18.57], [0.782, 1.228, 22.68], [6.772, 4.509, 15.296], [3.225, 4.726, 22.618], [9.844, 1.227, 21.153], [1.234, 0.979, 15.947], [6.034, 8.23, 22.681], [5.707, 2.976, 20.862], [1.909, 1.18, 18.269], [8.266, 7.842, 17.084], [9.533, 0.058, 16.66], [5.757, 1.054, 17.443], [3.183, 6.478, 20.664], [9.127, 2.705, 16.631], [5.709, 6.478, 20.866], [4.592, 1.226, 21.153], [0.784, 4.729, 22.678], [1.092, 6.561, 17.106], [8.432, 9.977, 20.669], [7.18, 9.977, 22.252], [9.843, 4.727, 21.153], [8.475, 8.227, 22.626], [5.542, 4.355, 17.145], [0.784, 8.224, 22.679], [9.764, 6.536, 17.871], [7.424, 6.498, 15.652], [1.988, 9.749, 16.584], [2.206, 0.543, 14.308], [9.408, 1.204, 19.023], [6.806, 2.833, 18.04], [8.431, 6.477, 20.67], [0.459, 6.476, 20.859], [6.033, 4.727, 22.677], [6.364, 6.168, 17.455], [4.462, 1.155, 19.017], [4.596, 4.726, 21.148], [6.031, 1.226, 22.679], [3.178, 2.972, 20.665], [3.224, 1.228, 22.628], [4.574, 4.48, 18.908], [8.429, 2.98, 20.668], [9.789, 8.225, 19.055], [5.711, 9.978, 20.86], [8.38, 6.377, 13.787], [10.44, 2.037, 11.449], [6.009, 2.613, 13.662], [1.788, 0.74, 12.015], [3.8, 7.35, 16.946], [2.18, 4.701, 18.226], [9.447, 3.989, 14.476], [1.776, 2.933, 16.383], [3.533, 8.672, 14.93], [9.185, 5.541, 16.219]]}, "structure_after_r2SCAN": {"cell_angstrom": [10.5, 10.5, 28.0], "elements": "O O O Si O O Si Si O O O O O O Si O O Si Si O O O Si O O Si Si Si Si O O O Si Si O O O O O O O O O Si O Si O O O O O O Si Si Si O Si O Si O Si O O Si O Si Si O O O O O O O Hf O O O Hf O O O Hf O O O O Hf Hf Hf O Hf Hf Hf O Hf Hf O Hf O Hf Hf O O O Hf Hf O O O O O Hf O O O Hf O O O Hf Hf O Hf O Hf Hf O O O O O O O O O Hf O O O O O O O O O Nd Nd O O Nd O Nd O", "tags": "0010101110110011100001100000111101010111100011001100110001111111000011002121222112111212221121211121112122122111121222122221211111122211222212121111111111", "positions_angstrom": [[1.993, 1.491, 8.914], [4.124, 2.274, 7.517], [0.156, 9.497, 12.248], [9.264, 4.665, 5.993], [8.906, 9.059, 10.119], [5.684, 2.677, 5.486], [4.493, 10.293, 9.554], [3.852, 3.612, 11.348], [7.881, 0.833, 10.276], [8.797, 4.752, 7.547], [9.614, 7.061, 11.355], [0.825, 5.791, 9.82], [2.145, 7.383, 7.977], [10.11, 0.345, 8.669], [6.224, 5.299, 10.509], [1.656, 4.176, 14.101], [3.475, 3.479, 9.788], [0.971, 0.713, 7.906], [4.201, 2.12, 5.911], [4.209, 0.537, 5.549], [8.827, 8.846, 6.002], [3.802, 2.373, 12.322], [8.679, 10.38, 9.238], [0.707, 1.694, 6.624], [6.186, 9.282, 5.982], [2.077, 8.446, 6.744], [9.853, 7.606, 6.312], [4.667, 9.713, 6.37], [6.432, 0.544, 10.945], [3.186, 10.059, 10.362], [7.588, 5.476, 11.342], [6.603, 4.713, 9.058], [0.854, 7.152, 8.942], [9.401, 2.988, 11.26], [7.365, 2.613, 7.616], [5.435, 4.164, 11.403], [4.688, 10.034, 7.958], [5.824, 9.427, 10.462], [1.189, 6.394, 12.57], [0.891, 8.33, 10.03], [6.314, 0.78, 12.48], [10.065, 7.369, 7.938], [2.804, 2.816, 5.338], [7.881, 3.848, 8.534], [5.309, 1.174, 9.933], [9.703, 0.648, 15.52], [1.689, 9.894, 7.349], [1.978, 3.761, 7.615], [10.163, 4.436, 11.752], [5.504, 6.75, 10.464], [3.549, 8.567, 6.069], [7.71, 10.076, 8.006], [5.684, 8.048, 11.474], [0.31, 5.819, 11.355], [2.926, 2.761, 8.484], [8.186, 3.61, 5.32], [1.425, 3.113, 6.23], [7.205, 7.941, 12.113], [10.179, 8.685, 11.029], [4.583, 8.203, 12.555], [8.188, 6.684, 12.202], [8.312, 2.899, 12.472], [10.684, 1.021, 14.275], [2.309, 5.403, 13.239], [9.304, 6.249, 5.576], [7.235, 2.443, 5.994], [7.643, 9.903, 6.395], [7.726, 0.898, 5.703], [8.777, 3.336, 9.776], [3.0, 4.873, 11.87], [0.268, 4.088, 5.659], [0.856, 7.983, 5.761], [9.434, 4.078, 22.333], [5.367, 7.641, 18.798], [2.89, 2.325, 21.957], [4.914, 4.059, 15.385], [9.432, 0.579, 22.329], [1.418, 9.326, 20.572], [10.805, 7.576, 20.858], [5.452, 9.345, 16.655], [8.102, 0.488, 15.51], [1.416, 2.328, 20.57], [2.984, 4.335, 15.829], [3.244, 6.068, 14.347], [6.744, 7.379, 15.228], [4.141, 9.333, 20.374], [2.758, 7.794, 18.743], [2.89, 9.326, 21.959], [2.891, 5.825, 21.953], [8.141, 5.826, 21.961], [5.356, 1.878, 16.543], [3.97, 2.218, 18.144], [5.557, 7.578, 20.855], [3.873, 9.323, 18.212], [4.185, 7.578, 22.325], [6.628, 7.624, 17.229], [3.64, 6.156, 18.322], [10.514, 4.1, 18.629], [8.137, 2.325, 21.958], [7.728, 9.364, 17.923], [9.684, 9.164, 18.124], [9.564, 2.374, 18.282], [1.742, 0.577, 22.385], [7.614, 3.948, 15.079], [4.185, 4.075, 22.323], [10.804, 0.576, 20.858], [2.049, 0.38, 15.87], [6.993, 7.58, 22.386], [6.666, 2.325, 20.567], [2.799, 0.587, 18.032], [8.998, 7.31, 16.907], [10.511, -0.539, 16.324], [6.669, 0.454, 17.086], [4.143, 5.828, 20.369], [10.036, 2.067, 16.343], [6.669, 5.828, 20.571], [5.552, 0.575, 20.858], [1.744, 4.079, 22.383], [1.896, 5.881, 16.954], [9.392, 9.326, 20.374], [8.14, 9.326, 21.957], [10.802, 4.077, 20.858], [9.435, 7.576, 22.331], [6.377, 3.765, 16.859], [1.744, 7.574, 22.384], [10.576, 5.892, 17.644], [8.21, 5.98, 15.464], [2.844, 9.145, 16.425], [2.842, -0.056, 14.161], [10.306, 0.568, 18.708], [7.686, 2.272, 17.706], [9.391, 5.826, 20.375], [1.419, 5.826, 20.564], [6.992, 4.076, 22.382], [7.156, 5.579, 17.221], [5.38, 0.548, 18.73], [5.556, 4.076, 20.853], [6.991, 0.576, 22.384], [4.138, 2.322, 20.37], [4.183, 0.578, 22.333], [5.512, 3.809, 18.647], [9.388, 2.33, 20.373], [10.689, 7.61, 18.749], [6.671, 9.327, 20.565], [8.78, 6.156, 13.553], [10.613, 1.972, 11.384], [6.126, 2.804, 13.49], [1.886, 0.558, 12.176], [4.626, 6.62, 16.693], [3.184, 4.076, 17.881], [9.941, 3.377, 14.248], [2.674, 2.336, 16.09], [4.265, 8.15, 14.844], [9.967, 5.034, 15.927]]}, "notes_on_the_results": {"known_limit": "Where our DFT code holds a lanthanide's 4f shell in the core, it uses pslibrary's PAW files with an added f projector. That projector was set by agreement with VASP, so a repeat in VASP isn't wholly independent. "}, "run_times": ["melt and quench of 2 cells with the learned potential PET-MAD, 64 runs (154 atoms): 2,499 to 5,071 s each on 4 vCPUs (AMD EPYC, Intel Xeon).", "r²SCAN relaxation in our DFT code, 127 runs (154 atoms): 107 to 627 s each on 16 vCPUs (AMD EPYC, Intel Xeon).", "HSE06 single point in our DFT code, 4 runs (154 atoms): 523 to 857 s each on 16 vCPUs (AMD EPYC, Intel Xeon)."]}